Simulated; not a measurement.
{"formula": "Na2PtS2", "space_group": "Cmc2_1", "property": "large polarons", "method": {"name": "r²SCAN, by Fröhlich's model and Feynman's solution of it, from the band masses, the Born charges and the vibrations at Γ", "program": "dft", "known_error": "In our tests on six simple semiconductors and halides, the electrons' coupling lay within 20% of the value that follows from measurements in five (listed by Devreese, arXiv:cond-mat/0004497) and was half of it in CuCl (whose measured phonon we took from memory), and holes, edges of d or f bands and compounds of Pb, Bi or Po weren't tested."}, "notes": ["Spin–orbit coupling is left out. Where an edge is made of the levels of Pt, other than s levels, it can change that carrier's mass severalfold, and the other values change with the mass.", "Masses are in electron masses, at the polar phonons' energy from each band edge, and α is the Fröhlich coupling. The model leaves out short-range forces, which can trap a carrier whatever its α.", "Here k is in the reciprocal vectors of the cell that is given.", "The remaining notes are on the crystal's structure and ground state.", "The gap in r²SCAN is typically 20 to 30% too narrow, by our tests."], "caution": "Some of these results are doubtful; see the notes after them.", "values": {"electron_frohlich_coupling": 2.08, "electron_polaron_binding_meV": 53, "electron_polaron_mass_m_e": 1.1, "hole_frohlich_coupling": null, "hole_polaron_binding_meV": null, "hole_polaron_mass_m_e": null, "mean_longitudinal_polar_phonon_meV": 25}, "structure": {"cell": {"a": 3.56, "b": 10.368, "c": 10.844}, "sites": [["Na", "4a", 0, 0.0676, 0], ["Na", "4a", 0, 0.3282, 0.2156], ["Pt", "4a", 0, 0.3647, 0.8772], ["S", "4a", 0, 0.0506, 0.2593], ["S", "4a", 0, 0.2198, 0.4955]], "relaxed_in": "r²SCAN", "starting_structure": "a calculated one from the Materials Project"}, "ground_state": {"method": "r²SCAN", "program": "dft", "energy_above_hull_meV_per_atom": 0, "magnetic_order": "none"}, "notes_on_the_results": {"notes": ["ε∞ is 5.69 and ε₀ is 10.5, and 1/ε∞ − 1/ε₀, as a mean over directions, is 0.0847. The longitudinal polar modes that screen most lie between 17 and 42 meV.", "Electrons, at a point near k = (0.25, 0.01, 0): the conductivity mass is 0.66, and α uses ⟨√m⟩² = 0.93. Summed over the polar modes, α is 2.08, and with a mean phonon of 25 meV the length √(ħ/2mω) is 12.8 Å. The polaron is bound by 53.4 meV, and its mass is 1.1. With the band's anisotropy, the coupling is taken to add to the polaron's mass as α = 2.64 would in a round band. By direction and band, the masses run from about 0.28 to 4.5 or more, so one mass stands for them only roughly.", "Holes, at the zone-boundary point k = (0, 1, 0): the conductivity mass is 1.9, and α uses ⟨√m⟩² = 2.1. Summed over the polar modes, α is 3.03, and with a mean phonon of 25 meV the length √(ħ/2mω) is 8.5 Å. The polaron is bound by 79.1 meV, and its mass is 4.0. With the band's anisotropy, the coupling is taken to add to the polaron's mass as α = 3.46 would in a round band. By direction and band, the masses run from about 1.1 to 7.5 or more, so one mass stands for them only roughly. None of these numbers for the holes counts as a value, since in r²SCAN another valley at the zone-boundary point k = (0.5, 0.5, 0), or a flat stretch of the band, lies within 0.05 eV of their edge, and the model leaves that out.", "With so narrow a calculated gap, ε∞ and a light band's mass can be far off, and the polarons' values with them."]}, "run_times": {"this_property": ["r²SCAN DFPT Γ-point phonons, permittivity and Born charges with their ground state (10 atoms, 80 k-points, further k-points of its own for the field's response): 40 s on 16 vCPUs (AMD EPYC).", "r²SCAN single point with band energies (10 atoms, 81 k-points, bands at 196 k-points): 12 s on 16 vCPUs (AMD EPYC).", "r²SCAN single point with band energies, 4 runs (10 atoms, 81 k-points): from 10 s (bands at 9 k-points) to 17 s (bands at 56 k-points) on 4 vCPUs (AMD EPYC), summing to 47 s.", "Together these used 17 vCPU-minutes."]}}